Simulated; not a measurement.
{"formula": "C6H6O4", "space_group": "P2_1/m", "property": "surface energy and band edges", "of": {"face": "(0 0 1)", "termination": "H, with H at 0.38 Å, C at 0.80 Å and 2 H at 1.59 Å beneath it as cut"}, "method": {"name": "r²SCAN+rVV10 on a slab, with HSE06 for the band edges that are marked so", "program": "dft", "known_error": "In our tests on ten faces, ionisation energies were on average 0.4 eV off in HSE06 and 0.8 in r²SCAN, and up to 1.1 and 1.7 too low (MgO), and seven faces' affinities 0.3 and 0.4 eV off on average, and up to 0.9 and 1.2; the surface energy is untested."}, "notes": ["Layers, chains or molecules can stay where the learned potential left them, with forces under the limit, so the outer atoms' moves are unsure.", "The cut isn't flat, but goes round some atoms.", "The cut breaks no bond between nearest neighbours.", "The slab is bare and stoichiometric. A learned potential (PET-OMat) chose its cut and starting positions, from which r²SCAN+rVV10 relaxed it, with its middle held. A reconstruction may have been missed.", "The remaining notes are on the crystal's structure and ground state.", "In a crystal of molecules, the gap in r²SCAN+rVV10 was typically 35 to 45% narrower than by G₀W₀ in our tests."], "caution": "The crystal's structure or ground state is in some doubt; see the notes after the results.", "structure": {"cell": {"a": 6.326, "b": 5.975, "c": 7.511, "beta": 91.73}, "sites": [["C", "2e", 0.0693, 0.25, 0.1972], ["C", "2e", 0.6952, 0.25, 0.4648], ["C", "2e", 0.7681, 0.25, 0.009], ["C", "2e", 0.835, 0.25, 0.1996], ["C", "4f", 0.2646, 0.5696, 0.6762], ["H", "2e", 0.5394, 0.25, 0.5219], ["H", "2e", 0.815, 0.25, 0.5721], ["H", "4f", 0.1588, 0.0673, 0.6392], ["H", "4f", 0.4088, 0.5055, 0.7406], ["O", "2e", 0.1346, 0.25, 0.023], ["O", "2e", 0.2019, 0.25, 0.3143], ["O", "2e", 0.5982, 0.25, 0.9356], ["O", "2e", 0.9455, 0.25, 0.9046]], "relaxed_in": "r²SCAN+rVV10", "starting_structure": "a measured one from the Crystallography Open Database", "slab": {"atoms": 96, "thickness_A": 22.5, "surface_cell": {"a": 5.97, "b": 6.33, "gamma": 90.0}}}, "values": {"surface_energy_J_per_m2": 0.13, "ionisation_energy_eV": 6.86, "electron_affinity_eV": 2.53, "ionisation_energy_hse06_eV": 7.68, "electron_affinity_hse06_eV": 1.94, "gap_at_face_eV": 4.33, "tensile_surface_stress_averaged_over_directions_N_per_m": 0.0, "outer_atoms_move_out_from_slab_middle_A": {"H": -0.01}}, "ground_state": {"method": "r²SCAN+rVV10", "program": "dft", "energy_above_hull_meV_per_atom": 415, "magnetic_order": "none"}, "notes_on_the_results": {"notes": ["The remaining notes are on the crystal's structure and ground state.", "Its volume ends 6% smaller than in the measured structure from which it began. The calculation leaves out thermal and zero-point expansion.", "Another structure of this formula, a measured one (COD 1515926) in space group P2_1, made of separate C₆H₆O₄ molecules whose atoms are bonded differently, lies 147 meV per atom below the crystal."]}, "run_times": {"this_property": ["The learned potential PET-OMat, first guess at the structure, which DFT may not use (32 atoms): 16 s on 4 vCPUs (AMD EPYC).", "The learned potential PET-OMat, screening and relaxations of candidate slabs, 4 runs (at most 128 atoms): from 6.5 min (1 face) to 26 min (13 faces) on 16 vCPUs, summing to 53 min.", "r²SCAN+rVV10 relaxation in a fixed cell, 6 runs (cell with vacuum): from 2.5 min (64 atoms, 9 k-points, 4 steps) to 18 min (160 atoms, 6 k-points, 12 steps) on 16 vCPUs (AMD EPYC), summing to 61 min.", "r²SCAN+rVV10 single point, 12 runs: from 10 s (32 atoms, 64 k-points) to 5.2 min (192 atoms, 8 k-points, cell with vacuum) on 16 vCPUs, summing to 13 min.", "r²SCAN+rVV10 single point with band energies, 4 runs: from 12 s (32 atoms, 36 k-points, bands at 1 k-point) to 10 min (192 atoms, 8 k-points, bands at 18 k-points, cell with vacuum) on 16 vCPUs, summing to 15 min.", "r²SCAN+rVV10 single point with band energies (32 atoms, 24 k-points, bands at 1 k-point): 25 s on 4 vCPUs (Intel Xeon).", "HSE06 single point with band energies (32 atoms, 24 k-points, bands at 2 k-points): 70 s on 16 vCPUs (Intel Xeon).", "HSE06 single point, 3 runs (cell with vacuum): from 4.0 min (64 atoms, 6 k-points) to 48 min (128 atoms, 3 k-points) on 16 vCPUs (AMD EPYC), summing to 76 min.", "Together these used 59 vCPU-hours.", "These runs were for 3 cuts of its faces together."]}}